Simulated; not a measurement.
{"material": "Ca₂N on Ge(001)", "family": "metallic compounds on silicon and germanium", "design": {"semiconductor": "Ge", "face": "(001)", "contact": "Ca2N"}, "name": "Ca₂N on Ge(001)", "semiconductor": "Ge", "semiconductor_face": "(001)", "contact": "Ca2N", "contact_structure": "relaxed from COD 2200084", "contact_space_group": "R-3m", "spin": "none, so any magnetic order is left out", "terminating_element": null, "segregated_element": null, "method": "Periodic cells of alternating semiconductor and contact, each with two interfaces and its own orientation of the contact, which takes the strain. The learned potential PET-MAD chose each cell's endings and arrangement. Our DFT code then relaxed all but the semiconductor's middle in r²SCAN (PAW, 480 eV). A barrier joins r²SCAN's Fermi level to the bulk's HSE06 band edges through the electrostatic potential in that middle, with spin–orbit coupling in the valence edge. It and the interface energy are means of the cell's two interfaces. The interface energy is against the bulk semiconductor and the strained contact, whose strain energy is the learned potential's, at the chemical potentials given, which are in the middle of any range that is left free, and against the pure element for any added atoms. That with no reservoir has each cell at the potentials that favour it least, of those that the two crystals allow. A relaxation has settled once its forces are under 0.12 eV/Å and the next step promises under 0.03 eV, or once they are under 0.35 eV/Å and two steps have gained under 0.03 eV.", "check_against_measurements": {"summary": "This method failed its comparison with measurements on such contacts. Against published barriers of 12 compound contacts on Si and Ge, half of them sputtered nitrides and most with one reading, it was 0.30 eV off (root mean square). The difference between two contacts was 0.36 eV off, which is worse than the 0.26 eV of predicting none, and had the right sign in only 7 of 18 pairs that differ by 0.2 eV or more. Three of the nitrides, including the worst miss, had an amorphous layer at the interface, which the calculation lacks, but it fails without them too. SiGe and interface energies are unchecked. So these values are this method's, and aren't known to be a real contact's.", "properties": {}}, "known_limit": "In the comparison with measurements, six of the seven contacts on Ge whose electron barriers were calculated under 0.35 eV measure 0.49 to 0.60 eV. So a low calculated electron barrier on Ge, or a high one for holes, is probably not a real contact's.", "notes": ["every interface is clean and at 0 K; the search lets the outer 3 to 4 Å of each crystal mix, which for a reactive metal can take up most or all of the contact, as that may be only 11 Å thick", "the search is short and can miss the lowest arrangement, and the barriers have no image lowering or band bending", "the k-mesh is shifted to leave out the zone's centre, so states at a band's very edge aren't sampled; a negative barrier means that the Fermi level lies in the band, and its size is rough", "VASP supplied the band edges' small steps from the k-mesh to the true extrema, and the spin–orbit shift"], "caution": "Some of these results are doubtful; see the notes after them.", "electron_barrier_eV": 0.25, "hole_barrier_eV": 0.41, "hse06_band_gap_eV": 0.65, "interface_energy_J_per_m2": -0.01, "interface_energy_with_no_reservoir_J_per_m2": 0.55, "values_are": "means over the cells", "cells_without_a_result": 0, "barrier_standard_error_eV": 0.2, "barrier_standard_error_is": "from the difference between a cell's two interfaces", "chemical_potentials_against_the_elements_eV": {"Ge": 0.0, "Ca": -0.67, "N": -1.35}, "cells": [{"contact_face": "(01-12)", "contact_strains_percent": [6.2, -6.3], "area_angstrom2": 96.6, "formula": "Ca42Ge95N16", "electron_barrier_eV": 0.25, "hole_barrier_eV": 0.41, "interface_energy_J_per_m2": -0.01, "rough_electron_barriers_at_the_semiconductors_upper_and_lower_faces_from_the_field_in_its_middle_eV": [0.45, 0.04], "depth_of_the_deepest_atom_whose_bonding_differs_from_the_bulks_angstrom": 4.3, "k_mesh": [4, 2, 1], "largest_force_eV_per_angstrom": 0.048, "relaxation_settled": true, "thickest_mixed_layer_angstrom": 2.0, "contact_atoms": 58, "contact_atoms_over_3.6_angstrom_from_the_semiconductors": 36, "structure_from_the_learned_potential": {"lattice_angstrom": [[8.027, 0.0, 0.0], [0.0, 12.04, 0.0], [-2.664, 1.834, 36.963]], "species": ["Ca", "Ca", "Ca", "Ca", "Ca", "Ca", "Ca", "Ca", "N", "N", "N", "N", "Ca", "Ca", "Ca", "Ge", "Ca", "Ca", "Ca", "Ca", "Ca", "Ge", "Ge", "Ca", "Ge", "Ge", "Ge", "Ge", "Ge", "Ge", "Ge", "Ge", "Ge", "Ge", "Ge", "Ge", "Ge", "Ge", "Ge", "Ge", "Ge", "Ge", "Ge", "Ge", "Ge", "Ge", "Ge", "Ge", "Ge", "Ge", "Ge", "Ge", "Ge", "Ge", "Ge", "Ge", "Ge", "Ge", "Ge", "Ge", "Ge", "Ge", "Ge", "Ge", "Ge", "Ge", "Ge", "Ge", "Ge", "Ge", "Ge", "Ge", "Ge", "Ge", "Ge", "Ge", "Ge", "Ge", "Ge", "Ge", "Ge", "Ge", "Ge", "Ge", "Ge", "Ge", "Ge", "Ge", "Ge", "Ge", "Ge", "Ge", "Ge", "Ge", "Ge", "Ge", "Ge", "Ge", "Ge", "Ge", "Ge", "Ge", "Ge", "Ge", "Ge", "Ge", "Ca", "Ge", "Ge", "Ge", "Ge", "Ge", "Ge", "Ge", "Ge", "Ca", "Ca", "Ca", "Ca", "Ge", "Ge", "Ca", "Ca", "Ca", "N", "N", "N", "Ca", "N", "Ca", "Ca", "Ca", "Ca", "Ca", "Ca", "Ca", "Ca", "N", "N", "N", "N", "Ca", "Ca", "Ca", "Ca", "Ca", "Ca", "Ca", "Ca", "N", "N", "N", "N"], "cartesian_positions_angstrom": [[3.091, 9.156, -17.692], [1.122, 0.117, -17.511], [7.346, 3.368, -17.325], [5.269, 6.244, -17.352], [2.2, 2.728, -15.942], [5.866, 9.084, -15.985], [0.124, 6.162, -15.806], [3.843, 11.77, -15.747], [3.564, 9.489, -15.52], [1.557, 0.384, -15.134], [0.19, 3.798, -15.085], [5.948, 6.882, -14.917], [1.406, 10.086, -14.701], [7.596, 1.524, -14.523], [3.694, 7.45, -14.503], [4.454, 2.211, -13.829], [6.196, 4.62, -13.89], [1.745, 4.23, -13.278], [2.196, 0.517, -12.7], [6.306, 7.777, -12.622], [5.79, 0.236, -11.978], [3.96, 9.924, -11.88], [8.07, 10.215, -11.794], [1.82, 7.782, -11.757], [3.984, 5.507, -11.448], [4.124, 2.907, -11.404], [7.992, 2.63, -11.454], [7.947, 5.38, -11.32], [5.996, 9.973, -10.202], [2.049, 10.144, -10.16], [2.026, 2.168, -10.038], [5.958, 5.909, -9.917], [6.073, 2.248, -9.884], [1.992, 5.78, -9.811], [6.022, 12.038, -8.678], [2.043, 0.063, -8.666], [6.04, 8.042, -8.639], [1.988, 8.058, -8.627], [2.029, 3.906, -8.324], [6.022, 4.07, -8.315], [8.041, 0.005, -7.214], [4.016, 8.046, -7.192], [4.031, 0.004, -7.183], [8.028, 8.042, -7.157], [8.039, 4.011, -6.972], [4.022, 4.002, -6.953], [4.022, 1.952, -5.655], [4.01, 6.075, -5.673], [4.014, 10.039, -5.72], [-0.006, 1.955, -5.672], [0.006, 6.066, -5.664], [0.001, 10.052, -5.72], [6.02, 10.033, -4.257], [6.02, 2.007, -4.257], [6.02, 6.02, -4.257], [2.007, 10.033, -4.257], [2.007, 2.007, -4.257], [2.007, 6.02, -4.257], [6.02, 12.04, -2.838], [6.02, 4.013, -2.838], [6.02, 8.027, -2.838], [2.007, 12.04, -2.838], [2.007, 4.013, -2.838], [2.007, 8.027, -2.838], [0.0, 8.027, -1.419], [0.0, 0.0, -1.419], [0.0, 4.013, -1.419], [4.013, 8.027, -1.419], [4.013, 0.0, -1.419], [4.013, 4.013, -1.419], [0.0, 10.033, 0.0], [0.0, 2.007, 0.0], [0.0, 6.02, 0.0], [4.013, 10.033, 0.0], [4.013, 2.007, 0.0], [4.013, 6.02, 0.0], [2.007, 6.02, 1.419], [2.007, 10.033, 1.419], [2.007, 2.007, 1.419], [6.02, 6.02, 1.419], [6.02, 10.033, 1.419], [6.02, 2.007, 1.419], [2.007, 8.027, 2.838], [2.007, 12.04, 2.838], [2.007, 4.013, 2.838], [6.02, 8.027, 2.838], [6.02, 12.04, 2.838], [6.02, 4.013, 2.838], [4.013, 4.013, 4.257], [4.013, 8.027, 4.257], [4.013, 0.0, 4.257], [8.027, 4.013, 4.257], [8.027, 8.027, 4.257], [8.027, 0.0, 4.257], [3.986, 5.995, 5.719], [4.133, 10.056, 5.645], [3.99, 1.998, 5.781], [7.92, 6.037, 5.631], [8.126, 10.054, 5.708], [7.885, 1.967, 5.646], [2.184, 10.157, 7.087], [6.109, 10.133, 7.107], [1.848, 5.976, 7.074], [1.786, 1.99, 7.118], [6.033, 6.079, 7.217], [6.064, 1.772, 7.326], [3.947, 3.965, 8.273], [2.128, 8.015, 8.381], [6.712, 3.906, 8.531], [5.853, 8.219, 8.56], [2.21, 0.107, 8.638], [1.198, 4.007, 8.61], [5.97, 11.793, 8.966], [0.113, 8.588, 9.718], [0.251, 11.078, 10.061], [3.304, 10.147, 10.266], [0.407, 1.812, 10.477], [7.883, 5.581, 10.68], [4.972, 6.945, 10.891], [2.208, 7.432, 10.836], [5.504, 3.801, 10.898], [3.92, 1.185, 11.377], [6.109, 10.253, 11.922], [2.385, 4.419, 12.045], [1.75, 2.107, 12.454], [3.902, 11.03, 12.461], [5.871, 7.992, 12.839], [0.213, 7.722, 12.828], [0.223, 5.334, 12.967], [1.626, 11.796, 13.189], [7.714, 3.023, 13.377], [3.693, 8.764, 13.456], [5.89, 5.725, 13.653], [4.457, 11.577, 14.837], [2.475, 2.456, 14.878], [6.439, 8.6, 15.191], [0.673, 5.51, 15.257], [0.292, 3.2, 15.708], [2.274, 0.199, 15.581], [6.394, 6.253, 15.882], [4.288, 9.263, 15.734], [4.156, 6.923, 16.576], [6.139, 3.917, 16.555], [2.088, 9.911, 16.369], [0.064, 0.902, 16.349], [2.856, 0.6, 17.939], [4.881, 9.737, 18.026], [0.955, 3.55, 18.029], [7.016, 6.672, 18.136], [-1.237, 4.316, 18.806], [0.668, 1.315, 18.679], [4.782, 7.432, 18.862], [2.701, 10.331, 18.701]]}, "structure_relaxed_in_r2scan": {"lattice_angstrom": [[8.027, 0.0, 0.0], [0.0, 12.04, 0.0], [-2.65, 1.752, 37.037]], "species": ["Ca", "Ca", "Ca", "Ca", "Ca", "Ca", "Ca", "Ca", "N", "N", "N", "N", "Ca", "Ca", "Ca", "Ge", "Ca", "Ca", "Ca", "Ca", "Ca", "Ge", "Ge", "Ca", "Ge", "Ge", "Ge", "Ge", "Ge", "Ge", "Ge", "Ge", "Ge", "Ge", "Ge", "Ge", "Ge", "Ge", "Ge", "Ge", "Ge", "Ge", "Ge", "Ge", "Ge", "Ge", "Ge", "Ge", "Ge", "Ge", "Ge", "Ge", "Ge", "Ge", "Ge", "Ge", "Ge", "Ge", "Ge", "Ge", "Ge", "Ge", "Ge", "Ge", "Ge", "Ge", "Ge", "Ge", "Ge", "Ge", "Ge", "Ge", "Ge", "Ge", "Ge", "Ge", "Ge", "Ge", "Ge", "Ge", "Ge", "Ge", "Ge", "Ge", "Ge", "Ge", "Ge", "Ge", "Ge", "Ge", "Ge", "Ge", "Ge", "Ge", "Ge", "Ge", "Ge", "Ge", "Ge", "Ge", "Ge", "Ge", "Ge", "Ge", "Ge", "Ge", "Ca", "Ge", "Ge", "Ge", "Ge", "Ge", "Ge", "Ge", "Ge", "Ca", "Ca", "Ca", "Ca", "Ge", "Ge", "Ca", "Ca", "Ca", "N", "N", "N", "Ca", "N", "Ca", "Ca", "Ca", "Ca", "Ca", "Ca", "Ca", "Ca", "N", "N", "N", "N", "Ca", "Ca", "Ca", "Ca", "Ca", "Ca", "Ca", "Ca", "N", "N", "N", "N"], "cartesian_positions_angstrom": [[3.161, 9.207, -17.749], [1.165, 0.151, -17.567], [7.356, 3.389, -17.398], [5.319, 6.302, -17.439], [2.227, 2.756, -15.984], [5.924, 9.12, -16.016], [0.156, 6.189, -15.853], [3.911, 11.82, -15.826], [3.621, 9.522, -15.554], [1.599, 0.402, -15.153], [0.196, 3.807, -15.129], [5.994, 6.898, -14.934], [1.469, 10.086, -14.792], [7.606, 1.525, -14.635], [3.71, 7.447, -14.615], [4.445, 2.224, -13.838], [6.207, 4.618, -13.962], [1.697, 4.301, -13.351], [2.195, 0.549, -12.803], [6.343, 7.73, -12.707], [5.809, 0.262, -12.012], [3.952, 9.949, -11.793], [8.066, 10.181, -11.757], [1.843, 7.77, -11.806], [4.012, 5.489, -11.431], [4.102, 2.883, -11.433], [7.998, 2.621, -11.444], [7.941, 5.36, -11.287], [6.003, 9.973, -10.194], [2.03, 10.122, -10.121], [2.023, 2.137, -10.027], [5.959, 5.905, -9.889], [6.052, 2.235, -9.887], [2.007, 5.782, -9.824], [6.012, 12.034, -8.672], [2.021, 0.044, -8.628], [6.026, 8.043, -8.624], [1.977, 8.045, -8.62], [2.028, 3.898, -8.345], [6.013, 4.054, -8.316], [8.021, -0.001, -7.2], [4.003, 8.036, -7.187], [4.024, -0.001, -7.179], [8.019, 8.028, -7.156], [8.039, 4.005, -6.985], [4.014, 3.996, -6.956], [4.019, 1.947, -5.655], [4.01, 6.068, -5.672], [4.011, 10.033, -5.72], [-0.006, 1.954, -5.673], [0.005, 6.056, -5.666], [-0.001, 10.042, -5.719], [6.02, 10.033, -4.257], [6.02, 2.007, -4.257], [6.02, 6.02, -4.257], [2.007, 10.033, -4.257], [2.007, 2.007, -4.257], [2.007, 6.02, -4.257], [6.02, 12.04, -2.838], [6.02, 4.013, -2.838], [6.02, 8.027, -2.838], [2.007, 12.04, -2.838], [2.007, 4.013, -2.838], [2.007, 8.027, -2.838], [0.0, 8.027, -1.419], [0.0, 0.0, -1.419], [0.0, 4.013, -1.419], [4.013, 8.027, -1.419], [4.013, 0.0, -1.419], [4.013, 4.013, -1.419], [0.0, 10.033, 0.0], [0.0, 2.007, 0.0], [0.0, 6.02, 0.0], [4.013, 10.033, 0.0], [4.013, 2.007, 0.0], [4.013, 6.02, 0.0], [2.007, 6.02, 1.419], [2.007, 10.033, 1.419], [2.007, 2.007, 1.419], [6.02, 6.02, 1.419], [6.02, 10.033, 1.419], [6.02, 2.007, 1.419], [2.007, 8.027, 2.838], [2.007, 12.04, 2.838], [2.007, 4.013, 2.838], [6.02, 8.027, 2.838], [6.02, 12.04, 2.838], [6.02, 4.013, 2.838], [4.013, 4.013, 4.257], [4.013, 8.027, 4.257], [4.013, 0.0, 4.257], [8.027, 4.013, 4.257], [8.027, 8.027, 4.257], [8.027, 0.0, 4.257], [3.986, 5.988, 5.714], [4.04, 10.054, 5.632], [4.012, 2.006, 5.774], [7.933, 6.034, 5.599], [8.088, 10.045, 5.728], [7.921, 1.961, 5.652], [2.129, 10.029, 7.165], [6.019, 10.163, 7.038], [1.826, 6.01, 7.045], [1.865, 1.934, 7.08], [6.062, 6.087, 7.149], [6.044, 1.834, 7.268], [3.87, 5.202, 9.009], [1.847, 7.952, 8.633], [6.629, 3.907, 8.542], [5.626, 8.227, 8.405], [2.177, 0.02, 8.645], [1.263, 3.938, 8.44], [5.859, 11.862, 8.879], [-0.262, 8.549, 9.725], [0.113, 11.098, 9.935], [3.43, 10.111, 10.308], [0.594, 1.858, 10.516], [8.236, 5.552, 10.639], [5.57, 7.209, 11.06], [2.728, 7.254, 10.909], [5.745, 3.83, 10.964], [4.013, 1.256, 11.369], [6.278, 10.453, 12.146], [2.61, 4.532, 12.325], [1.908, 2.162, 12.509], [4.001, 11.074, 12.514], [6.126, 8.189, 13.053], [0.471, 7.816, 12.716], [0.384, 5.42, 13.022], [1.784, 11.852, 13.247], [7.851, 3.093, 13.415], [3.872, 8.788, 13.525], [6.079, 5.853, 13.722], [4.56, 11.59, 14.937], [2.595, 2.466, 14.949], [6.632, 8.656, 15.312], [0.787, 5.586, 15.329], [0.427, 3.234, 15.76], [2.396, 0.226, 15.649], [6.515, 6.271, 15.976], [4.418, 9.304, 15.821], [4.266, 6.961, 16.595], [6.239, 3.945, 16.573], [2.208, 9.924, 16.419], [0.163, 0.908, 16.363], [2.946, 0.613, 18.019], [4.976, 9.74, 18.111], [1.022, 3.532, 18.074], [7.088, 6.657, 18.231], [-1.193, 4.265, 18.858], [0.74, 1.288, 18.724], [4.848, 7.407, 18.914], [2.784, 10.322, 18.755]]}}], "notes_on_the_results": {"notes": ["at electron barriers under 0.28 eV the Fermi level is inside r²SCAN's own conduction band, whose electrons may hold the barrier up", "in its cell the two crystals have mixed, so the interface isn't abrupt: the barrier there is that of the mixed layer found, and not of the contact's own crystal and face, and the interface energy includes the heat of that reaction, as far as this thin cell and short search let it go", "the search could add or remove atoms at the chemical potentials given, as if from a reservoir, and the interface energy includes what that gained; had the two crystals been their only source, with pure elements left over, the same cells would give 0.55 J/m², or less if those elements reacted in turn", "in cell 1 the thin contact has sheared, changed its structure or lost its order, as most atoms in its middle have left its crystal's sites, and the interface energy includes what that gained"]}, "run_times": ["structure search with the learned potential PET-MAD (153 atoms): 498 s on 16 vCPUs (AMD EPYC).", "r²SCAN relaxation in our DFT code (153 atoms): 544 s on 16 vCPUs (AMD EPYC).", "r²SCAN single point in our DFT code (153 atoms): 2,322 s on 16 vCPUs (Intel Xeon)."]}